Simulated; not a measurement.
{"formula": "LaCu3Si", "space_group": "I4mm", "property": "optical response and colour of a metal", "method": {"name": "r²SCAN", "program": "dft", "known_error": "In our tests on 21 metals, its reflectance near 633 nm missed the measured one by 4 percentage points in the median, but by 19 to 28 in copper, TiN and AuAl₂, and in an earlier test by 38 in VN."}, "notes": ["The spectrum is that of independent particles, without local fields or spin–orbit coupling. The free electrons' damping isn't calculated, but taken as 0.1 eV. The transitions between bands are smeared by 0.1 eV, and their lifetimes, which would smooth peaks and dips, are left out.", "A reflectance is a flat surface's at normal incidence, and the colour is that of its mirror reflection in daylight. They and ε are means over polarisations. The film is free-standing and has that mean ε, and the sunlight is AM1.5G. The sphere is far smaller than the wavelength, and a value for a range is a mean over photon energy.", "r²SCAN puts the filled d bands of Cu too high, so any transitions from them begin too low, in a true metal by some tenths of an eV. r²SCAN misplaces the f levels of La, so the transitions from or to them are unreliable.", "The lowest plasmon is taken as the first energy at which ε₁ rises through zero with an ε₂ under 2, or under 5 if that zero is sharp. The strongest peak of energy loss can lie far higher. Over 8 eV ε₁ often grazes zero, so the plasmon can be many eV wide, and another zero could have counted. Its energy hasn't been tested against measurement."], "structure": {"cell": {"a": 4.246, "c": 9.482}, "sites": [["La", "2a", 0, 0, 0], ["Cu", "2a", 0, 0, 0.382], ["Cu", "4b", 0, 0.5, 0.2435], ["Si", "2a", 0, 0, 0.6308]], "relaxed_in": "r²SCAN", "starting_structure": "a calculated one from the Alexandria database"}, "values": {"unscreened_plasma_energy_of_free_electrons_eV": 4.55, "least_unscreened_plasma_energy_over_polarisations_eV": 4.39, "polarisation_of_plasmon_and_onset": "none, as they are those of the mean ε", "lowest_plasmon_eV": 13.51, "interband_onset_eV": null, "reflectance_percent": {"450 nm": 50, "550 nm": 57, "633 nm": 62, "650 nm": 65}, "permittivity_at_633_nm": {"ε1": -7.5, "ε2": 15}, "interband_ε2": {"0.5 eV": 43, "0.75 eV": 36, "1 eV": 24, "1.25 eV": 27, "1.5 eV": 31, "2 eV": 15, "3 eV": 8.7, "5 eV": 8.8}, "plasmonic_quality_−ε1/ε2_at_633_nm": 0.5, "colour_CIELAB": {"L*": 80, "a*": 3, "b*": 8, "C*": 8}, "sunlight_absorbed_by_an_opaque_piece_percent": 40, "daylight_through_a_10_nm_film_percent": 31, "width_of_hyperbolic_range_eV": 0.0, "absorption_of_a_small_sphere_in_water_um2_per_um3": {"400 to 700 nm": 22, "700 to 1350 nm": 4.9}, "mean_interband_ε2_from_800_to_2500_nm": 31}, "ground_state": {"method": "r²SCAN", "program": "dft", "energy_above_hull_meV_per_atom": 55, "magnetic_order": "none"}, "notes_on_the_results": {"notes": ["The free electrons' plasma energy is 4.55 eV (4.4 across c and 4.9 along c). The mean ε₁ first rises through zero at 1.21 eV, but with an ε₂ of 28 that is too damped to count as a plasmon. The lowest zero that is sharp, or has little loss, is the plasmon at 13.51 eV.", "Up to 8 eV, the mean ε₂ of the transitions between bands has local peaks of 33 at 1.6 eV and 8.8 at 4.5 eV. It is already over 1 at 0.3 eV, the lowest energy that is looked at, so no onset is given. A clear window, in which it stays under 1 just above the plasmon, is looked for only where the plasmon lies under 5 eV.", "At 633 nm, by axis, ε is −5.5 + 17i across c and −12 + 11i along c. Depending on the polarisation, it reflects 58% across c and 71% along c, a contrast of 13 points.", "Between 0.5 and 5 eV, a small sphere of it in water absorbs with its most prominent peak at 3.44 eV, where its cross-section for each volume is 47 μm² per μm³ and ε is −1.4 + 6.3i for the polarisation that absorbs most. The sphere's plasmon needs ε₁ near −3.5 and a small ε₂.", "From 1.13 eV to 1.56 eV, ε₁ is negative for one polarisation and positive for another, and that is the widest of several such stretches. But to count as hyperbolic it has to be larger in size than ε₂ in both, and no such range is 0.05 eV wide. Within that stretch it comes nearest at 1.46 eV, where ε is 2.3 + 28i across c and −2.7 + 33i along c.", "The remaining notes are on the crystal's structure and ground state.", "The crystal's relaxation began in space group Fmm2 with 5 atoms in the primitive cell, and ended within 0.03 Å of the higher symmetry of space group I4mm."]}, "run_times": {"this_property": ["r²SCAN single point with independent-particle optics (5 atoms, 768 k-points, 384-point k-mesh for the optics, 76 bands, k·p interpolation between the k-points): 75 s on 4 vCPUs (AMD EPYC)."]}}